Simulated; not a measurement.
{"formula": "Y6PdBr10", "space_group": "P-1", "property": "phonon spectrum", "method": {"name": "harmonic phonons by finite displacements in r²SCAN+rVV10", "program": "The DFT code for the forces and phonopy 4.13 for the interpolation, with our own scripts for the force constants and sums", "known_error": "In our tests of r²SCAN on insulators without moments, the highest optical frequency at Γ, without any longitudinal shift, was typically 1.3% from the measured one (91 crystals) and the entropy at 298 K 1.2% (62), with nine in ten within about 6 and 4%, but one soft polar mode was 30% too low."}, "notes": ["The force constants are from frozen waves at 8 distinct wavevectors, on a superlattice that is at least 14 Å across.", "The LO–TO splitting is from Born charges and ε∞ found by perturbation theory with r²SCAN.", "The optical frequencies at Γ are without the shift of the longitudinal modes.", "The sums over the modes are given whether or not the crystal survives to each temperature, and leave out anharmonicity and thermal expansion.", "An instability between the calculated wavevectors could be missed, as could a weak one to a uniform strain.", "The Debye temperature is that of a Debye spectrum with the same mean frequency, and can lie far from the usual one, which rests on the sound waves.", "The dispersion's lines are in the reciprocal axes of the conventional cell, and run from Γ up to the wave that doubles the primitive cell. A point with * is interpolated, which is least sure for the lowest branches, and can make a real mode imaginary. At ζ = 0 the longitudinal modes have their shift for that direction.", "Wavevectors q are in the reciprocal axes of the conventional cell."], "caution": "The crystal's structure or ground state is in some doubt; see the notes after the results.", "values": {"has_imaginary_modes": false, "highest_frequency_cm-1": 234, "optical_frequencies_at_gamma_cm-1": [40, 46, 48, 49, 49, 56, 57, 63, 74, 74, 76, 84, 86, 86, 87, 95, 99, 100, 102, 104, 109, 109, 113, 120, 121, 124, 129, 137, 138, 140, 145, 149, 150, 151, 158, 160, 164, 165, 167, 168, 175, 182, 190, 198, 211, 211, 218, 222], "highest_longitudinal_frequency_at_gamma_cm-1": 234, "frequencies_at_zone_boundary_cm-1": {"q = (0, 0, 1/2)": [22, 25, 32, 44, 45, 46, 49, 54, 55, 57, 58, 68, 74, 78, 82, 87, 90, 90, 97, 99, 100, 104, 106, 108, 108, 112, 118, 118, 122, 128, 135, 136, 138, 140, 149, 150, 154, 156, 160, 165, 167, 169, 174, 179, 186, 195, 198, 211, 214, 219, 230], "q = (0, 1/2, 0)": [22, 25, 32, 41, 42, 46, 48, 51, 54, 57, 62, 74, 80, 82, 83, 85, 86, 90, 97, 98, 101, 102, 102, 104, 106, 116, 120, 121, 124, 126, 131, 138, 140, 140, 145, 149, 153, 161, 161, 162, 166, 170, 171, 179, 181, 196, 202, 213, 217, 222, 226], "q = (0, 1/2, 1/2)": [27, 28, 37, 44, 44, 47, 50, 55, 56, 60, 63, 65, 80, 83, 83, 88, 88, 90, 96, 98, 100, 100, 106, 107, 110, 117, 117, 120, 123, 123, 124, 132, 137, 140, 143, 150, 154, 161, 161, 164, 165, 168, 172, 173, 192, 194, 205, 213, 220, 222, 228], "q = (1/2, 0, 0)": [31, 34, 39, 41, 45, 46, 50, 52, 54, 56, 63, 65, 66, 70, 78, 80, 86, 87, 93, 93, 100, 105, 109, 109, 112, 114, 122, 124, 125, 131, 132, 138, 139, 145, 148, 151, 153, 159, 161, 164, 164, 168, 172, 177, 182, 195, 197, 210, 213, 219, 225], "q = (1/2, 1/2, 1/2)": [33, 40, 42, 42, 45, 50, 53, 57, 60, 61, 63, 67, 74, 78, 82, 85, 86, 88, 91, 93, 100, 101, 105, 113, 113, 115, 116, 118, 118, 126, 130, 132, 136, 138, 141, 148, 153, 160, 161, 163, 166, 171, 172, 174, 190, 195, 204, 216, 218, 220, 225], "q = (1/2, 0, 1/2)": [34, 39, 39, 42, 44, 48, 51, 51, 55, 59, 62, 65, 68, 81, 82, 84, 84, 88, 88, 92, 103, 105, 109, 109, 110, 115, 117, 118, 124, 129, 131, 134, 134, 140, 148, 151, 154, 158, 162, 165, 168, 170, 171, 172, 189, 191, 200, 214, 214, 220, 225], "q = (1/2, 1/2, 0)": [34, 37, 42, 43, 47, 48, 50, 52, 56, 61, 61, 64, 73, 76, 82, 84, 85, 87, 90, 91, 101, 104, 104, 106, 111, 117, 118, 123, 124, 129, 132, 134, 140, 141, 147, 148, 152, 161, 161, 163, 167, 168, 173, 177, 182, 191, 206, 213, 218, 220, 224]}, "dispersion_cm-1": {"(ζ, 0, 0)": {"ζ = 0": [0, 0, 0, 40, 46, 48, 49, 49, 56, 58, 63, 73, 74, 76, 84, 86, 86, 87, 96, 99, 100, 102, 104, 109, 109, 113, 120, 121, 124, 129, 137, 140, 141, 148, 149, 149, 153, 158, 160, 164, 167, 168, 174, 175, 182, 194, 198, 211, 214, 222, 227], "ζ = 1/4*": [17, 19, 35, 40, 44, 46, 49, 53, 54, 59, 61, 69, 72, 73, 80, 82, 86, 87, 93, 96, 100, 104, 107, 109, 111, 114, 120, 122, 126, 131, 136, 138, 140, 147, 149, 151, 153, 156, 160, 164, 167, 169, 172, 177, 180, 195, 198, 209, 213, 221, 226], "ζ = 1/2": [31, 34, 39, 41, 45, 46, 50, 52, 54, 56, 63, 65, 66, 70, 78, 80, 86, 87, 93, 93, 100, 105, 109, 109, 112, 114, 122, 124, 125, 131, 132, 138, 139, 145, 148, 151, 153, 159, 161, 164, 164, 168, 172, 177, 182, 195, 197, 210, 213, 219, 225]}, "(0, ζ, 0)": {"ζ = 0": [0, 0, 0, 40, 46, 48, 49, 49, 56, 57, 63, 73, 74, 76, 84, 86, 86, 87, 95, 99, 100, 102, 104, 109, 109, 113, 120, 121, 124, 129, 137, 138, 140, 145, 149, 150, 155, 160, 162, 164, 167, 168, 169, 175, 182, 194, 198, 211, 214, 221, 232], "ζ = 1/4*": [14, 15, 32, 38, 42, 46, 49, 50, 55, 58, 61, 74, 78, 79, 83, 84, 87, 89, 95, 99, 100, 102, 103, 106, 110, 116, 119, 122, 124, 127, 131, 139, 140, 144, 149, 151, 152, 159, 161, 163, 166, 169, 170, 178, 181, 196, 200, 212, 215, 222, 230], "ζ = 1/2": [22, 25, 32, 41, 42, 46, 48, 51, 54, 57, 62, 74, 80, 82, 83, 85, 86, 90, 97, 98, 101, 102, 102, 104, 106, 116, 120, 121, 124, 126, 131, 138, 140, 140, 145, 149, 153, 161, 161, 162, 166, 170, 171, 179, 181, 196, 202, 213, 217, 222, 226]}, "(0, 0, ζ)": {"ζ = 0": [0, 0, 0, 40, 46, 48, 49, 49, 56, 57, 63, 73, 74, 76, 84, 86, 86, 87, 95, 99, 100, 102, 104, 109, 109, 113, 120, 121, 124, 129, 137, 138, 140, 145, 149, 150, 154, 160, 161, 164, 167, 168, 175, 175, 182, 192, 198, 211, 211, 218, 233], "ζ = 1/4*": [14, 16, 30, 38, 44, 48, 50, 51, 56, 56, 63, 69, 74, 76, 83, 86, 88, 88, 96, 99, 100, 104, 106, 109, 109, 113, 116, 121, 124, 129, 133, 137, 139, 146, 149, 150, 152, 157, 160, 165, 165, 170, 173, 178, 184, 193, 198, 211, 212, 219, 232], "ζ = 1/2": [22, 25, 32, 44, 45, 46, 49, 54, 55, 57, 58, 68, 74, 78, 82, 87, 90, 90, 97, 99, 100, 104, 106, 108, 108, 112, 118, 118, 122, 128, 135, 136, 138, 140, 149, 150, 154, 156, 160, 165, 167, 169, 174, 179, 186, 195, 198, 211, 214, 219, 230]}}, "density_of_states": {"bin_width_cm-1": 20, "percent_of_modes": [1, 6, 13, 8, 13, 13, 11, 11, 11, 5, 6, 3]}, "mean_frequency_cm-1": 118, "mean_frequency_by_element_cm-1": {"Y": 142, "Pd": 171, "Br": 98}, "debye_temperature_of_the_mean_frequency_K": 226, "widest_gap_cm-1": 0, "zero_point_energy_meV_per_atom": 21.9, "vibrational_free_energy_meV_per_atom": {"50 K": 21, "100 K": 14, "200 K": -14, "298 K": -52, "600 K": -216, "1000 K": -492}, "vibrational_entropy_J_per_K_mol_atoms": {"50 K": 7.4, "100 K": 18.2, "200 K": 33.2, "298 K": 42.7, "600 K": 59.9, "1000 K": 72.5}, "isochoric_heat_capacity_J_per_K_mol_atoms": {"50 K": 11.6, "100 K": 19.3, "200 K": 23.3, "298 K": 24.2, "600 K": 24.7, "1000 K": 24.9}, "isochoric_specific_heat_at_298_K_J_per_g_K": 0.285, "mean_on_site_force_constant_N_per_m": {"Y": 121, "Pd": 207, "Br": 54}, "rms_displacement_along_one_axis_at_298_K_Å": {"Y": 0.112, "Pd": 0.095, "Br": 0.146}, "rms_displacement_along_one_axis_at_0_K_Å": {"Y": 0.042, "Pd": 0.036, "Br": 0.053}, "rms_displacement_by_axis_at_298_K_Å": {"Y": {"a": 0.111, "b": 0.11, "c": 0.109}, "Pd": {"a": 0.096, "b": 0.091, "c": 0.092}, "Br": {"a": 0.148, "b": 0.146, "c": 0.145}}}, "structure": {"cell": {"a": 7.213, "b": 9.058, "c": 9.062, "alpha": 108.76, "beta": 97.17, "gamma": 106.13}, "sites": [["Y", "2i", 0.0227, 0.6912, 0.9009], ["Y", "2i", 0.1254, 0.0423, 0.7455], ["Y", "2i", 0.3742, 0.1437, 0.1847], ["Pd", "1a", 0, 0, 0], ["Br", "2i", 0.0898, 0.371, 0.8206], ["Br", "2i", 0.2016, 0.7288, 0.637], ["Br", "2i", 0.2673, 0.084, 0.4645], ["Br", "2i", 0.373, 0.4702, 0.2781], ["Br", "2i", 0.4479, 0.8182, 0.0881]], "relaxed_in": "r²SCAN+rVV10", "starting_structure": "a calculated one from the Materials Project"}, "ground_state": {"method": "r²SCAN+rVV10", "program": "dft", "energy_above_hull_meV_per_atom": 14, "magnetic_order": "none"}, "notes_on_the_results": {"notes": ["The zone's boundary is listed only where a wave doubles the cell. The softest mode there has 50% of its kinetic energy on Br and 41% on Y.", "The spectrum has no gap wider than 6 cm⁻¹.", "The remaining notes are on the crystal's structure and ground state.", "In r²SCAN+rVV10, a gap as narrow as this crystal's is often half the real one, or less."]}, "run_times": {"this_property": ["r²SCAN+rVV10 single point, 244 runs: from 20 s (17 atoms, 128 k-points) to 3.6 min (34 atoms, 64 k-points) on 16 vCPUs, summing to 5.0 h.", "r²SCAN DFPT permittivity and Born charges with their ground state (17 atoms, 80 k-points, 150-point k-mesh for the density and further k-points of its own for the field's response): 9.7 min on 16 vCPUs (AMD EPYC).", "phonopy, phonon spectrum and thermal properties from given force constants (17 atoms): 5 s on 4 vCPUs (AMD EPYC).", "phonopy, phonon density of states from given force constants (17 atoms): 3 s on 4 vCPUs (AMD EPYC).", "phonopy, phonon dispersion from given force constants (17 atoms): 2 s on 4 vCPUs (AMD EPYC).", "Together these used 83 vCPU-hours."]}}